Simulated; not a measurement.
{"formula": "NbZnAl", "space_group": "Imma", "property": "surface energy and work function", "of": {"face": "(1 1 0)", "termination": "half a plane of Nb, with ZnAl at 0.89 Å beneath it as cut"}, "method": {"name": "r²SCAN on a slab", "program": "dft", "known_error": "In our r²SCAN tests, work functions were 0.2 eV too low on average and up to 0.7 (37 faces of 16 crystals), and five elements' mean surface energies within 21% of measurement; compounds' are untested."}, "notes": ["The surface stress is rough: in our test on one face of a metal, it went from 0.8 to 1.9 N/m with the mesh and the thickness.", "The cut leaves half of one plane on each side, and a face that ends in a whole plane can have very different values.", "The cut breaks 19.7 Nb–Al (2.94 to 2.95 Å), 19.7 Nb–Zn (2.97 to 2.98 Å), 7.9 Nb–Nb (3.03 to 3.15 Å), 7.9 Zn–Al (2.52 Å), 3.9 Al–Al (2.57 Å) and 3.9 Zn–Zn (2.49 Å) bonds per nm², for the two new faces together.", "The slab is bare and stoichiometric. A learned potential (PET-OMat) chose its cut and starting positions, from which r²SCAN relaxed it. A reconstruction may have been missed, and no other thickness was tried."], "structure": {"cell": {"a": 4.983, "b": 5.131, "c": 7.115}, "sites": [["Nb", "4e", 0, 0.25, 0.6286], ["Zn", "4c", 0.25, 0.25, 0.25], ["Al", "4a", 0, 0, 0]], "relaxed_in": "r²SCAN", "starting_structure": "a calculated one from the Alexandria database", "slab": {"atoms": 48, "thickness_A": 14.3, "surface_cell": {"a": 7.12, "b": 7.15, "gamma": 90.0}}}, "values": {"surface_energy_J_per_m2": 2.25, "work_function_eV": 4.15, "tensile_surface_stress_averaged_over_directions_N_per_m": 1.7, "outer_atoms_move_out_from_slab_middle_A": {"Nb": -0.35}}, "ground_state": {"method": "r²SCAN", "program": "dft", "energy_above_hull_meV_per_atom": 0, "magnetic_order": "none"}, "notes_on_the_results": {"notes": ["Another cut of this face gives 2.43 J/m², as the mean of its two sides."]}, "run_times": {"this_property": ["The learned potential PET-OMat, first guess at the structure, which DFT may not use (6 atoms): 18 s on 4 vCPUs (AMD EPYC).", "The learned potential PET-OMat, screening and relaxations of candidate slabs, 3 runs (at most 112 atoms): from 33 s (1 face) to 3.0 min (12 faces) on 16 vCPUs, summing to 4.3 min.", "r²SCAN relaxation in a fixed cell, 4 runs (cell with vacuum): from 17 s (24 atoms, 64 k-points, 5 steps) to 58 s (48 atoms, 36 k-points, 6 steps) on 16 vCPUs (AMD EPYC), summing to 2.6 min.", "r²SCAN single point, 6 runs: from 8 s (6 atoms, 2,299 k-points) to 54 s (48 atoms, 64 k-points, cell with vacuum) on 16 vCPUs, summing to 3.4 min.", "r²SCAN single point, 2 runs (6 atoms, 1,936 k-points): 57 s to 1.7 min each on 4 vCPUs (Intel Xeon).", "Together these used 3.0 vCPU-hours.", "These runs were for 4 cuts of its faces together."]}}